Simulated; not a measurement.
{"formula": "MnCoNiSi", "space_group": "F-43m", "property": "magnetic ground state among collinear orders", "method": {"name": "r²SCAN", "program": "dft", "known_error": "On metals of V to Ni other than oxides and halides in our tests, it told rightly whether a magnet has a net moment or is an antiferromagnet in 82 of 96, made strong magnets' net moments 14% too large on average, and gave moments to 13 of 22 that have no magnetic order. Its competing phases and elements may have used any of our builds. Put on one zero, their energies agreed within 0.13 meV per atom in nine of ten, but about one magnetic run in fifty ended in another state."}, "notes": ["The moments are spins alone, and a site's is that within a sphere whose radius is about 0.4 of its atom's shortest bond.", "Moments that are too large can reverse the polarisation's sign, as they do in iron.", "r²SCAN puts the magnetic metals Cr, Fe and Co too low in energy beside many of their compounds, so one that has been made can seem unstable, most of all where that element is among its competing phases.", "In our tests r²SCAN made most magnetic metals' net moments too large, a few by over half. A weak moment can be several times too large, and even a large one may not be real."], "caution": "Some of these results are doubtful; see the notes after them.", "values": {"magnetic_order": "ferromagnetic", "kind_of_order_is_decided_in_this_method": true, "net_moment_μB_per_formula_unit": 5.88, "magnetisation_T": 1.5, "site_moments_μB": {"Mn": 3.55, "Co": 1.54, "Ni": 0.76}, "spin_polarisation_at_fermi_level_percent": -7, "list_of_orders": [{"order": "parallel spins", "energy_meV_per_magnetic_atom": 0}, {"order": "spins opposed in 1/4 of the Co–Mn pairs at 2.46 Å, none of the Mn–Mn pairs at 4.01 Å and half of the Co–Co pairs at 4.01 Å", "energy_meV_per_magnetic_atom": 48}, {"order": "spins opposed in 1/4 of the Co–Mn pairs at 2.46 Å, half of the Mn–Mn pairs at 4.01 Å and none of the Co–Co pairs at 4.01 Å", "energy_meV_per_magnetic_atom": 71}]}, "structure": {"cell": {"a": 5.672}, "sites": [["Mn", "4a", 0, 0, 0], ["Co", "4c", 0.25, 0.25, 0.25], ["Ni", "4d", 0.75, 0.75, 0.75], ["Si", "4b", 0.5, 0.5, 0.5]], "relaxed_in": "r²SCAN", "starting_structure": "a calculated one from the Alexandria database"}, "ground_state": {"method": "r²SCAN", "program": "dft", "energy_above_hull_meV_per_atom": 43}, "notes_on_the_results": {"notes": ["By their coarse meshes of k-points, the list's energies can be several meV off.", "The polarisation is averaged over about 0.1 eV, and is negative since it favours the minority spin.", "The crystal's relaxation moved far from the starting structure.", "The crystal's relaxation began in space group I-4m2 with 4 atoms in the primitive cell, and ended within 0.03 Å of the higher symmetry of space group F-43m.", "No state is clearly lower than this one, of those found from 15 collinear starts. The list's distances and energies, per Mn or Co or Ni atom, are from rougher runs with fewer k-points, on the structure relaxed from parallel spins. With the two compared states relaxed and with the full k-points, the best other state of short period (spins opposed in 1/4 of the Co–Mn pairs at 2.46 Å, half of Mn–Mn at 4.01 Å and half of Co–Co at 4.01 Å) lies 103 meV per Mn or Co or Ni atom higher. An order that turns over less often, as with two layers up and two down, or unevenly, as with one spin in four, lies closer to parallel spins, at +48 meV per Mn or Co or Ni atom in the rougher runs, but isn't counted as the best other state. At least one more order whose period is longer than the shortest in its direction lies closer too, and isn't counted either. The list leaves out further states, from +95 up.", "It isn't a half-metal: the minority spin has a gap of 0.83 eV, but the Fermi level lies 0.12 eV above it."]}}